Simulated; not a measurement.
{"property": "how strain changes a point defect's energies", "host": "C11b MoSi2", "formula": "MoSi2", "defect": "In on a site of Si", "symbol": "In_Si", "method": "Plane-wave PAW DFT in our DFT code, in a supercell of 108 sites with 6×6×4 k-points, Methfessel–Paxton smearing of 0.2 eV and the defect's own symmetry, at 0 K and without vibrations, dispersion or spin–orbit coupling. It started on that site and was rattled and relaxed, and no other site was searched. PBEsol relaxed the atoms to 0.005 eV/Å without strain, and to 0.01 at each strain of the series. r²SCAN and RPBE each moved the atoms again, without strain. Each method has its own lattice and elastic constants, and its cutoff's middle is 390 eV in PBEsol, 450 eV in r²SCAN and 390 eV in RPBE. Each relaxed cell was searched for lower electronic states of that symmetry. A strained one starts from the unstrained structure and magnetic order, so another form may come lower under strain. Dipoles come from the stress less the perfect supercell's, averaged over the defect's own symmetry.", "known_error": "On about 4×4×4 k-points the main method (PBEsol, or RPBE in Fe, Co and Ni) missed 63 measured volumes of solutes and vacancies in elemental metals by just over 25% of their mean size on average, with every clear sign right, which narrowly fails a mark that was set beforehand. It was worst in iron and for both vacancies that were checked, whose contractions came out about twice the measured ones. No compound was checked. The series' departures from straight lines depend on the k-mesh, and are unsure.", "definitions": "Strain and stress are positive in tension. The conventional cell's a lies along x and its b in the plane of x and y, and tensors are listed as xx, yy, zz, yz, xz and xy. The elastic dipole is minus the formation energy's slope in the strain, with the atoms' chemical potentials fixed. The relaxation volume is that energy's slope in the pressure, where 1 Å³ is 6.24 meV/GPa. It's the crystal's change of volume at a fixed number of sites. An atom's listed neighbours are only its nearest, and may leave out bonds that are over about a tenth longer. Under biaxial strain the crystal is a film on the named plane with a free face, and under uniaxial stress a bar along the named direction with free sides, both by linear elasticity.", "notes": ["In this host the slopes under biaxial strain or uniaxial stress may depend on the k-mesh. In three of eight repeats on a finer k-mesh in non-cubic metals, a single defect's slope under biaxial strain or uniaxial stress moved by 12 to 17%, while its volume held."], "host_crystal": {"space_group": "I4/mmm", "a_b_c_Å": {"PBEsol": [3.19, 3.19, 7.82], "r²SCAN": [3.202, 3.202, 7.818], "RPBE": [3.231, 3.231, 7.904]}, "volume_per_atom_Å3": {"PBEsol": 13.27, "r²SCAN": 13.36, "RPBE": 13.75}, "bulk_modulus_GPa": {"PBEsol": 219, "r²SCAN": 218, "RPBE": 198}, "elastic_constants_in_PBEsol_GPa": {"C11": 416, "C12": 121, "C13": 95, "C33": 523, "C44": 206, "C66": 201}}, "structure_in_PBEsol": {"point_group_within_0.04_Å": "4mm", "in_words": "One In has 5 Si at 2.65 to 2.66 Å and 5 Mo at 2.67 to 2.71 Å, and lies on a site of Si, which in the perfect crystal has 10 neighbours at a mean 2.61 Å.", "nearest_atoms_Å": ["In 0.00 0.00 0.00", "Si 0.00 0.00 2.65", "Si 1.64 -1.64 -1.32", "Si -1.64 1.64 -1.32", "Si -1.64 -1.64 -1.32", "Si 1.64 1.64 -1.32", "Mo 0.00 0.00 -2.67", "Mo -1.65 1.65 1.39", "Mo 1.65 -1.65 1.39", "Mo 1.65 1.65 1.39", "Mo -1.65 -1.65 1.39"]}, "Bader_charges_and_volumes_in_PBEsol": "In +0.19 e and 14.4 Å³; the perfect host's Mo +0.04 e and 14.7 Å³; the perfect host's Si -0.02 e and 12.6 Å³", "elastic_dipole_eV": {"PBEsol": [9.1, 9.1, 18.1, 0.0, 0.0, 0.0], "r²SCAN": [9.3, 9.3, 19.5, 0.0, 0.0, 0.0], "RPBE": [9.2, 9.2, 18.4, 0.0, 0.0, 0.0]}, "relaxation_volume_Å3": {"PBEsol": 8.6, "r²SCAN": 8.9, "RPBE": 9.6}, "slopes_of_the_formation_energy": {"meV_per_%_of_biaxial_strain": {"(0 0 1)": {"PBEsol": -116, "r²SCAN": -119, "RPBE": -119}}, "meV_per_%_of_strain_under_uniaxial_stress": {"[1 0 0]": {"PBEsol": -43, "r²SCAN": -45, "RPBE": -45}}}, "agreement_of_the_methods": "Each of the defect's volumes and slopes has 3 methods. Of the 3 that aren't close to zero, they agree on every sign, and their range is a median 5% of the largest size. With PBEsol in VASP at 600 eV, on the same lattice, elastic constants and k-points, the relaxation volume of the defect is 8.5 Å³ against 8.6, which differs by 0% of the host's volume per atom. Its dipole's components change by up to 0.1 eV and its principal values by 0.1, of at most 18.1.", "series_in_PBEsol": {"hydrostatic_pressure": {"volume_change_%": [-1.5, 0.0, 1.5], "pressure_GPa": [3.39, 0.0, -3.16], "defect": {"change_in_formation_energy_meV": [179, 0, -173], "mean_distance_from_In_to_its_5_nearest_Si_Å": [2.647, 2.661, 2.675]}}, "biaxial_strain_on_(0 0 1)": {"strain_%": [-2.0, -1.0, 0.0, 1.0, 2.0], "stress_GPa": [-10.84, -5.22, 0.0, 4.82, 9.27], "volume_change_per_unit_strain": 1.64, "defect": {"change_in_formation_energy_meV": [250, 120, 0, -112, -218], "mean_distance_from_In_to_its_5_nearest_Si_Å": [2.635, 2.648, 2.661, 2.674, 2.687]}}, "uniaxial_stress_along_[1 0 0]": {"strain_%": [-1.0, 0.0, 1.0], "stress_GPa": [-3.78, 0.0, 3.65], "volume_change_per_unit_strain": 0.61, "defect": {"change_in_formation_energy_meV": [40, 0, -46], "mean_distance_from_In_to_its_5_nearest_Si_Å": [2.656, 2.661, 2.666]}}}, "run_times": ["PBEsol relaxation, in our DFT code (108 atoms): 17 s on 32 vCPUs (Intel Xeon).", "PBEsol relaxation and search for lower states of the perfect supercell, in our DFT code (108 atoms): 67 s on 32 vCPUs (AMD EPYC).", "PBEsol relaxation and search for lower states, in our DFT code (108 atoms): 313 s on 32 vCPUs (Intel Xeon).", "PBEsol relaxations and searches for lower states under strain of the perfect supercell, in our DFT code, 3 runs (108 atoms): 133 to 243 s each on 32 vCPUs (AMD EPYC).", "PBEsol relaxations and searches for lower states under strain, in our DFT code, 3 runs (108 atoms): 417 to 1,199 s each on 32 vCPUs (Intel Xeon).", "r²SCAN relaxation and search for lower states of the perfect supercell, in our DFT code (108 atoms): 162 s on 32 vCPUs (AMD EPYC).", "r²SCAN relaxation and search for lower states, in our DFT code (108 atoms): 467 s on 32 vCPUs (AMD EPYC).", "RPBE relaxation and search for lower states of the perfect supercell, in our DFT code (108 atoms): 75 s on 32 vCPUs (AMD EPYC).", "RPBE relaxation and search for lower states, in our DFT code (108 atoms): 305 s on 32 vCPUs (Intel Xeon)."]}